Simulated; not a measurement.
{"step": "Al–O + H₂ → Al–H + H–O", "site": "one of the stack's own Al–O bonds", "place": "1.5 Å into the amorphous Al₂O₃ from interface 1, SnO(001) under amorphous Al₂O₃", "stack": "amorphous Al₂O₃ on SnO(001)", "series": ["the step X–Y + H₂ → X–H + H–Y (X and Y are the bond's own atoms), at the bonds of one interface in a stack of amorphous Al₂O₃ on SnO(001), at interface 1, SnO(001) under amorphous Al₂O₃"], "model": "The clean cell has 221 atoms and is 10.7 × 10.7 Å in the plane. It repeats 15 Å of SnO and 13 Å of amorphous Al₂O₃, with no vacuum. The periodic stack has 15 Å of SnO(001), at its own lattice, and 13 Å of amorphous Al₂O₃, with two abrupt interfaces and no hydrogen. The glass was melted and quenched between the crystal's faces, with springs to keep the crystal whole, on the learned potential NEP89, and then annealed on the learned potential PET-MAD, while a restraint kept the layers from polarising along the normal. This one was chosen from 8 that r²SCAN+rVV10 relaxed, by their energies, gaps, built-in fields and odd coordinations. r²SCAN+rVV10 aged it by keeping whichever of 350 local disturbances lowered it, and relaxed its atoms and its period. Every Sn keeps its four O neighbours, and the outer ones' lone pairs face the glass. Three of those bond to Al, at 2.65 to 2.96 Å, and no other bond crosses. The disorder of so small a cell leaves a built-in field of about 0.2 V/nm in the SnO, in r²SCAN+rVV10. It is one model of many possible local structures.", "method": "Plane-wave PAW DFT in our DFT code, with waves that fade out about a cutoff of 510 eV and end at 561, the one k-point (¼, ¼, ¼) and 0.01 eV of Gaussian smearing. A model of springs sketched routes for this step, with its possible partners and the sides from which they meet. A learned potential followed those, and proposed 2 routes. The meta-GGA r²SCAN took a single point at each one's top, and relaxed the ends of the lowest 1, with all atoms free in a fixed lattice. It ran a climbing-image nudged elastic band of five inner images on 1 of them. The screened hybrid HSE06 then relaxed that route's ends and band again. The values in the double range-separated hybrid HISS are single points on HSE06's structures. The values in the GGA RPBE are single points on r²SCAN's structures. In this stack r²SCAN has rVV10 and HSE06 has D3(BJ), and the others have no dispersion. The periodic images of each stage's fitted dipole are removed by this study's own model of layered dielectrics. Every functional's start, top and end were solved with a search for lower electronic states. This is one step at one site of one model, and another mechanism can be lower. The energies have no vibrations, tunnelling or temperature.", "known_errors": "Against 10 measured activation energies of H₂'s reaction with dangling bonds and of the H's loss, with zero-point terms, HSE06 was 0.35 eV off on average (16% of their size). That missed our marks, but beat predicting no change between like cases. The others' mean misses were: HISS 0.36 eV (17%), r²SCAN 0.39 eV (18%). At the Si and Ge of a channel, its barriers counted from H₂ in the gas were on average 0.33 eV too low (21%), and its energies to free an H atom 0.48 eV too high (18%). Some of the measured barriers count from H₂ dissolved in the oxide, which could move that first error by 0.1 eV (6%) either way. Those are all in Si, SiGe, SiC or SiO₂, and no other material's, passivant's or step's energy was checked. In 162 cases drawn at random, a wider search from another seed found a top over 0.1 eV lower in r²SCAN for 11, by up to 1.05 eV (65% of its barrier). In 124 cases, VASP's r²SCAN barrier on the same structures differed by 0.01 eV on average (0.9%).", "conventions": "The reaction energy is the end's less the start's. Each is this route's own local minimum, with the reactants or the products side by side, and their lowest form can lie well under it. Atoms keep their numbers in the clean stack, but for added ones and the site's own H, which follow those, and z runs across the layers. Each near atom is given in one periodic image, so a bond may cross the cell's edge. An IAO charge is an atom's charge in our DFT code's intrinsic atomic orbitals.", "bonds_in_HSE06": {"broken": ["H222–H223"], "formed": ["Al112–H222", "Al127–O205", "Al134–H222", "O174–H223"]}, "barrier_eV": {"HSE06": 0.39, "HISS": 0.47, "r²SCAN": 0.42, "RPBE": 0.41}, "reverse_barrier_eV": {"HSE06": 0.63, "HISS": 0.69, "r²SCAN": 0.54, "RPBE": 0.52}, "reaction_energy_eV": {"HSE06": -0.24, "HISS": -0.22, "r²SCAN": -0.11, "RPBE": -0.11}, "eV over the neutral site alone and H₂ in the gas": {"start": {"HSE06": 0.23, "HISS": 0.39, "r²SCAN": 0.24, "RPBE": 0.72}, "top": {"HSE06": 0.62, "HISS": 0.86, "r²SCAN": 0.66, "RPBE": 1.13}, "end": {"HSE06": 0.0, "HISS": 0.17, "r²SCAN": 0.12, "RPBE": 0.61}}, "agreement_of_the_functionals": {"spread_of_the_barrier": "0.08 eV, or 21% of HSE06's barrier", "all_give_the_reaction_energy_one_sign": true}, "paths": {"HSE06": {"distance_along_it_angstrom": [0.0, 1.7, 3.4, 4.43, 5.53, 6.97, 7.95], "uncorrected_energy_eV": [0.0, 0.14, 0.17, 0.15, 0.4, -0.18, -0.24], "lengths_angstrom": {"Al112–H222": [3.59, 2.57, 2.14, 2.1, 1.74, 1.75, 1.76], "Al127–O205": [2.4, 2.38, 2.34, 2.35, 2.14, 2.09, 2.08], "Al134–H222": [4.43, 3.61, 2.52, 2.74, 2.79, 1.81, 1.73], "O174–H223": [2.48, 2.0, 2.4, 2.01, 1.21, 0.98, 0.98], "H222–H223": [0.75, 0.75, 0.75, 0.75, 0.96, 2.02, 2.16]}}, "r²SCAN": {"distance_along_it_angstrom": [0.0, 1.38, 2.74, 2.92, 3.9, 5.13, 6.24], "uncorrected_energy_eV": [0.0, 0.15, 0.25, 0.27, 0.44, 0.03, -0.11], "lengths_angstrom": {"Al112–H222": [3.59, 2.8, 2.08, 2.04, 1.71, 1.74, 1.76], "Al127–O205": [2.43, 2.44, 2.31, 2.31, 2.13, 2.09, 2.1], "Al134–H222": [4.46, 3.81, 3.16, 3.1, 2.78, 1.92, 1.73], "O174–H223": [2.47, 2.04, 1.87, 1.8, 1.15, 0.99, 0.99], "H222–H223": [0.75, 0.75, 0.76, 0.76, 1.02, 1.91, 2.17]}}}, "hydrogen's_vibrations_in_r²SCAN": {"moving_atoms_with_all_others_held": ["H222", "H223"], "harmonic_modes_per_cm": {"start": [339, 369, 521, 623, 661, 4307], "top": [531, 743, 766, 1266, 1414, 2071], "end": [814, 881, 1078, 1120, 1761, 3239], "H₂ in the gas": [4437]}, "note": "The top's unstable mode needs atoms that are held here, so it isn't among these, and the top's zero-point term keeps a mode too many.", "zero_point_energy_to_add_eV": {"barrier": {"H": -0.002, "D": -0.001}, "top_over_H₂_in_the_gas": {"H": 0.15, "D": 0.1}, "reverse_barrier": {"H": -0.13, "D": -0.092}, "reaction_energy": {"H": 0.129, "D": 0.091}}}, "rates": {"about": "Estimates as (kT/h) exp(−barrier/kT), with any zero-point term above, and with no entropy or tunnelling. They are for atoms that already lie as at that end, so the supply of a reactant isn't in them. A barrier under 0.15 eV has none, nor has a path with no top between its ends, or an end that is held or that lies over a dip. The isotope ratio is from the harmonic partition functions of the modes above. An error of 0.1 eV is a factor of 18 at 125 °C, and of 6 at 400 °C.", "forward at 125 °C": {"log10_per_second": {"HSE06": 8.0, "HISS": 7.0, "r²SCAN": 7.6, "RPBE": 7.8}, "spread_in_decades": 1.0, "rate_over_that_with_D_for_every_moving_H": 1.5}, "forward at 400 °C": {"log10_per_second": {"HSE06": 10.2, "HISS": 9.6, "r²SCAN": 10.0, "RPBE": 10.1}, "spread_in_decades": 0.6, "rate_over_that_with_D_for_every_moving_H": 1.4}, "reverse at 125 °C": {"log10_per_second": {"HSE06": 6.6, "HISS": 5.8, "r²SCAN": 7.7, "RPBE": 8.0}, "spread_in_decades": 2.2, "rate_over_that_with_D_for_every_moving_H": 2.7}, "reverse at 400 °C": {"log10_per_second": {"HSE06": 9.4, "HISS": 9.0, "r²SCAN": 10.1, "RPBE": 10.2}, "spread_in_decades": 1.2, "rate_over_that_with_D_for_every_moving_H": 1.6}}, "electrons_in_HSE06": {"gap of SnO, eV": 0.24, "start": {"iao_charges": {"H222": -0.02, "H223": 0.07, "Al134": 1.25, "O174": -0.94}}, "top": {"iao_charges": {"H222": -0.26, "H223": 0.29, "Al134": 1.26, "O174": -0.85}, "localised orbitals over the valence edge of SnO": [{"eV": -2.5, "spin": "both", "filling": 1.0, "largest_shares": {"O200": 0.15, "H222": 0.12, "O174": 0.07, "Sn46": 0.03}}]}, "end": {"iao_charges": {"H222": -0.29, "H223": 0.42, "Al134": 1.22, "O174": -0.79}}}, "ends_in_HSE06": {"start": [{"atom": "H222", "bonds_angstrom": {"H223": 0.747}}, {"atom": "H223", "bonds_angstrom": {"H222": 0.747}}, {"atom": "Al134", "bonds_angstrom": {"O174": 1.685, "O199": 1.794, "O217": 1.847, "O219": 1.871}, "bond_angles_degrees": [84.1, 85.7, 99.7, 103.7, 129.4, 140.4]}, {"atom": "O174", "bonds_angstrom": {"Al134": 1.685, "Al130": 1.724}, "bond_angles_degrees": [120.5]}], "end": [{"atom": "H222", "bonds_angstrom": {"Al134": 1.731, "Al112": 1.763}, "bond_angles_degrees": [145.7]}, {"atom": "H223", "bonds_angstrom": {"O174": 0.983}}, {"atom": "Al134", "bonds_angstrom": {"H222": 1.731, "O199": 1.794, "O174": 1.828, "O219": 1.842, "O217": 1.948}}, {"atom": "O174", "bonds_angstrom": {"H223": 0.983, "Al130": 1.804, "Al134": 1.828}, "bond_angles_degrees": [111.5, 112.7, 113.4]}]}, "near_atoms_in_HSE06_angstrom": {"start": {"H223": [1.32, -1.13, 0.87], "H222": [1.24, -1.39, 1.56], "O174": [-0.55, -0.72, -0.71], "Al134": [-1.75, 0.36, -1.2], "Al130": [-0.97, -2.19, 0.09], "Al112": [0.12, 2.0, 1.96], "O200": [2.85, -0.01, -0.13], "O219": [-2.83, 0.55, 0.32], "O203": [-0.99, -2.26, 1.95], "O205": [-1.22, 0.84, 2.44], "O160": [1.27, 2.53, 0.76], "Al119": [2.65, 1.02, 1.28], "O199": [-1.6, 2.09, -1.67], "O177": [1.46, 1.01, 2.69], "Al98": [-1.04, -0.87, 3.06], "O178": [-1.38, 2.94, 0.91], "O209": [0.23, -3.48, 0.17], "Al135": [-2.62, 1.75, 1.63], "O196": [-2.58, -2.58, -0.44], "Al136": [-1.24, 3.55, -0.78], "O217": [-3.36, 0.4, -2.1], "Al139": [3.88, -1.16, 0.64], "O147": [0.43, -1.0, 4.04], "Al143": [-4.31, 0.23, -0.62], "Al124": [-3.43, 2.36, -1.85], "O156": [3.6, -2.91, 0.96], "O184": [1.42, -3.57, 2.91], "Al106": [1.49, -2.37, 4.23], "Al127": [-1.64, 2.26, 4.33], "O170": [3.11, -1.88, 3.7]}, "top, those over 0.1 Å from the start": {"H223": [0.0, 0.0, 0.0], "H222": [0.18, 0.64, 0.69], "Al112": [0.14, 1.93, 1.85], "O200": [2.72, -0.09, -0.05], "O203": [-0.91, -2.19, 1.91], "O205": [-1.29, 0.91, 2.61], "O160": [1.31, 2.66, 0.78]}, "end, those over 0.1 Å from the start": {"H223": [0.49, -0.71, -0.72], "H222": [-0.35, 0.93, 0.4], "O174": [-0.45, -0.94, -0.89], "Al134": [-1.53, 0.54, -0.81], "Al130": [-1.04, -2.3, 0.13], "Al112": [0.01, 1.94, 1.8], "O200": [2.46, -0.24, -0.01], "O219": [-2.8, 0.46, 0.52], "O205": [-1.35, 0.93, 2.67], "O160": [1.23, 2.64, 0.76], "Al119": [2.53, 0.97, 1.27], "O199": [-1.52, 2.15, -1.61], "O177": [1.35, 0.96, 2.64], "O178": [-1.52, 3.0, 0.95], "Al135": [-2.69, 1.78, 1.74], "O196": [-2.65, -2.46, -0.41], "Al136": [-1.26, 3.63, -0.73], "O217": [-3.11, 0.38, -1.94], "Al139": [3.77, -1.19, 0.64], "Al143": [-4.18, 0.15, -0.57], "Al124": [-3.35, 2.3, -1.83]}}, "run_times": ["r²SCAN relaxation in our DFT code (221 atoms): 80 s on 16 vCPUs (AMD EPYC).", "r²SCAN single point with a search for lower states in our DFT code (221 atoms): 106 s on 16 vCPUs (AMD EPYC).", "sketches of the reaction's routes from a model of springs: 4 s on 2 vCPUs (AMD EPYC).", "searches for saddles and their ends with a learned potential, and not DFT (223 atoms): 76 s on one shared H100.", "r²SCAN single point in our DFT code, 2 runs (223 atoms): 62 to 73 s each on 16 vCPUs (Intel Xeon).", "r²SCAN relaxation of a reaction's end in our DFT code, 2 runs (223 atoms): 112 to 208 s each on 16 vCPUs (AMD EPYC, Intel Xeon).", "r²SCAN elastic band in our DFT code (223 atoms): 2,299 s on 16 vCPUs (Intel Xeon).", "r²SCAN single point with a search for lower states in our DFT code, 3 runs (223 atoms): 12 to 13 s each on one H100.", "HSE06 relaxation in our DFT code (221 atoms): 338 s on 16 vCPUs (AMD EPYC).", "HSE06 single point with a search for lower states in our DFT code (221 atoms): 36 s on one H200.", "HSE06 relaxation of a reaction's end in our DFT code, 2 runs (223 atoms): 17 to 18 s each on one H100.", "HSE06 elastic band in our DFT code (223 atoms): 132 s on one H100.", "HSE06 single point with a search for lower states in our DFT code, 3 runs (223 atoms): 35 to 36 s each on one H100.", "HISS single point with a search for lower states in our DFT code, 3 runs (223 atoms): 51 s each on one H100.", "HISS single point with a search for lower states in our DFT code (221 atoms): 60 s on one H200.", "RPBE single point with a search for lower states in our DFT code, 3 runs (223 atoms): 10 s each on one H100.", "RPBE single point with a search for lower states in our DFT code (221 atoms): 91 s on 16 vCPUs (AMD EPYC).", "r²SCAN displacements of hydrogen in our DFT code, 3 runs (223 atoms): 472 to 519 s each on 16 vCPUs (AMD EPYC 9755, Intel Xeon 6975P-C)."]}